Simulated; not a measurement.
{"formula": "MgScInS4", "space_group": "Imma", "property": "lattice thermal conductivity", "of": {"temperature_K": 300}, "method": {"name": "the phonons' Boltzmann equation with three-phonon, four-phonon and isotope scattering, and wave-like tunnelling between branches, on forces from r²SCAN", "program": "The DFT code, phono3py 4.13 and FourPhonon 1.3, with our own scripts for the force constants", "known_error": "In our test of r²SCAN near 300 K on 44 crystals that are bonded in three dimensions, it lay typically 13% above single crystals' measured values and 50% above polycrystals', and one in ten was off by a factor of 2."}, "notes": ["The crystal is taken as perfectly ordered, and any mixing of its elements on one kind of site, as in a solid solution, would usually lower the conductivity, and greatly if their masses differ widely.", "The conductivity is a mean over directions, for the perfect lattice as it is at 0 K, whether or not that survives to this temperature.", "The force constants were fitted to the forces in 100 randomly displaced supercells, with Born charges found by perturbation theory with r²SCAN.", "The strongest bonds set the cubic forces' share, which says little of a loosely held atom.", "The carriers' medians are weighted by the heat that each mode carries, and that of the free path needn't be the product of the other two. These medians follow whichever modes still carry the heat, so more scattering can raise them.", "Branches are counted from the lowest at each wavevector.", "The phonons' mesh has 490 wavevectors, and a listed mode's share of the heat is that of all its equivalent wavevectors together. The modes nearest Γ also stand for the longer waves that the mesh misses, so their shares, and those of the lowest frequencies, depend on the mesh.", "Tunnelling between branches is in the conductivity, and is left out of the shares of the heat and of the medians.", "An element's sites are numbered in the order in which the structure lists them.", "Wavevectors q are in the reciprocal axes of the conventional cell.", "The remaining notes are on the crystal's structure and ground state.", "The gap in r²SCAN is typically 20 to 30% too narrow, by our tests."], "structure": {"cell": {"a": 7.534, "b": 7.568, "c": 10.73}, "sites": [["Mg", "4c", 0.25, 0.25, 0.25], ["Sc", "4a", 0, 0, 0], ["In", "4e", 0, 0.25, 0.6333], ["S", "8h", 0, 0.0198, 0.2393], ["S", "8i", 0.2349, 0.25, 0.0064]], "relaxed_in": "r²SCAN", "starting_structure": "a calculated one from the Alexandria database"}, "values": {"conductivity_W_per_m_K": 8.7, "conductivity_by_axis_W_per_m_K": {"a": 8.9, "b": 8.8, "c": 8.5}, "isotopically_pure_conductivity_W_per_m_K": 8.8, "conductivity_in_100_nm_grains_W_per_m_K": 4.0, "conductivity_by_axis_within_one_100_nm_grain_W_per_m_K": {"a": 4.0, "b": 4.3, "c": 3.7}, "frequency_below_which_heat_is_carried_in_100_nm_grains_cm-1": {"50%": 65, "90%": 169}, "percent_of_heat_by_the_lowest_three_branches_in_100_nm_grains": 66, "lattice_thermal_diffusivity_mm2_per_s": 5.1, "isochoric_heat_capacity_MJ_per_m3_K": 1.71, "heat_carriers": {"median_free_path_nm": 140, "median_speed_km_per_s": 3.1, "median_lifetime_ps": 39, "percent_of_heat_capacity_that_carries_half_the_heat": 0.44}, "frequency_below_which_heat_is_carried_cm-1": {"50%": 45, "90%": 123}, "percent_of_heat_by_frequency_cm-1": {"0 to 40": 43, "40 to 60": 26, "60 to 80": 13, "80 to 100": 4, "100 to 120": 3, "120 to 140": 3, "140 to 160": 2, "160 to 180": 1, "over 180": 4}, "percent_of_heat_by_branch": {"1": 23, "2": 37, "3": 24, "4": 1, "5": 0, "6": 0, "7 to 42": 14}, "modes_that_carry_the_most_heat": [{"branch": 2, "at": "q = (1/7, 0, 0)", "equivalent_wavevectors": 2, "frequency_cm-1": 22, "speed_km_per_s": 3.4, "lifetime_ps": 330, "percent_of_heat": 4.6}, {"branch": 1, "at": "q = (0, 0, 1/5)", "equivalent_wavevectors": 2, "frequency_cm-1": 21, "speed_km_per_s": 3.3, "lifetime_ps": 300, "percent_of_heat": 4.0}, {"branch": 3, "at": "q = (1/7, 0, 0)", "equivalent_wavevectors": 2, "frequency_cm-1": 37, "speed_km_per_s": 5.7, "lifetime_ps": 90, "percent_of_heat": 3.6}, {"branch": 2, "at": "q = (1/7, 1/7, 1/5)", "equivalent_wavevectors": 8, "frequency_cm-1": 37, "speed_km_per_s": 3.2, "lifetime_ps": 93, "percent_of_heat": 3.5}, {"branch": 2, "at": "q = (0, 0, 1/5)", "equivalent_wavevectors": 2, "frequency_cm-1": 21, "speed_km_per_s": 3.3, "lifetime_ps": 260, "percent_of_heat": 3.4}, {"branch": 2, "at": "q = (0, 1/7, 0)", "equivalent_wavevectors": 2, "frequency_cm-1": 21, "speed_km_per_s": 3.4, "lifetime_ps": 240, "percent_of_heat": 3.3}, {"branch": 3, "at": "q = (0, 1/7, 0)", "equivalent_wavevectors": 2, "frequency_cm-1": 38, "speed_km_per_s": 5.9, "lifetime_ps": 77, "percent_of_heat": 3.2}, {"branch": 1, "at": "q = (1/7, 1/7, 0)", "equivalent_wavevectors": 4, "frequency_cm-1": 30, "speed_km_per_s": 3.2, "lifetime_ps": 140, "percent_of_heat": 2.9}], "heat_capacity_weighted_anharmonic_linewidth_percent_of_frequency": 1.6, "cubic_forces_at_classical_thermal_displacements_percent_of_harmonic": 21, "four_phonon_percent_of_heat_carrying_phonons_scattering": 7, "tunnelling_percent_of_conductivity": 3}, "ground_state": {"method": "r²SCAN", "program": "dft", "energy_above_hull_meV_per_atom": 9, "magnetic_order": "none"}, "notes_on_the_results": {"notes": ["The conductivity would be 7% higher without four-phonon scattering, and unchanged in the relaxation-time approximation.", "Our own correction for the longest sound waves, which phono3py's mesh samples poorly, gives 18% of the conductivity.", "The grains' walls are taken to scatter every phonon. The conductivity in grains includes 0.26 W/(m K) of tunnelling, which was calculated again with the walls' scattering added to the modes' widths. The values by axis within one grain include tunnelling.", "By the fitted force constants, the lowest optical mode at Γ is 84 cm⁻¹, with 44% of its kinetic energy on S (29% on S1 and 15% on S2), 38% on In and 17% on Mg; and the lowest mode of the waves that double the cell, at q = (1/2, 0, 1/2), is 57 cm⁻¹, with 39% of its kinetic energy on S (21% on S1 and 18% on S2), 33% on In and 22% on Sc. A mode can be low because its atoms are heavy, so these shares needn't show which atom is held most loosely.", "A separate calculation of its harmonic spectrum, by frozen waves, found no imaginary mode at its own wavevectors."]}, "run_times": {"this_property": ["Drawing of randomly displaced supercells: 2 s on 4 vCPUs (AMD EPYC).", "r²SCAN single point, 104 runs: from 8 s (42 atoms, 12 k-points) to 23 s (56 atoms, 12 k-points) on 16 vCPUs, summing to 24 min.", "r²SCAN DFPT permittivity and Born charges with their ground state (14 atoms, 72 k-points, further k-points of its own for the field's response): 64 s on 16 vCPUs (AMD EPYC).", "phono3py and FourPhonon, phonon Boltzmann transport with three-phonon scattering and randomly sampled four-phonon processes, after a fit of force constants to given forces (14 atoms, 490 three-phonon q-points): 4.0 min on 16 vCPUs (AMD EPYC).", "Together these used 7.9 vCPU-hours."]}}